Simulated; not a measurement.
{"formula": "HfCuZn", "space_group": "P-6m2", "property": "relaxed structure and formation energy", "method": {"name": "r²SCAN", "program": "dft", "known_error": "On alloys and other crystals with few anions or none in our tests, it missed measured formation enthalpies by 0.05 eV per atom and volumes by 1.5% on average. Its competing phases and elements may have used any of our builds. Put on one zero, their energies agreed within 0.13 meV per atom in nine of ten, but about one magnetic run in fifty ended in another state."}, "notes": ["A learned potential took the relaxation's first steps, and DFT finished it. No distortion of lower symmetry was looked for, except any that an order of spins or orbitals brings, so the crystal may be unstable against one.", "The values with spin–orbit coupling rest on a further run, with no atom moved. All the others leave it out.", "The hull is built from a list of measured and predicted phases of these elements, in the same method. Most of those were relaxed by a learned potential and then loosely by DFT, which in a few left the potential's cell as it was.", "In our tests the cohesive energies of 22 transition metals missed by 0.4 eV per atom on average, and a compound carries its elements' errors in proportion.", "The states at the Fermi level are averaged over about 0.1 eV.", "The formation energy is relative to hcp Hf, fcc Cu and hcp Zn."], "structure": {"cell": {"a": 4.257, "c": 3.001}, "sites": [["Hf", "1a", 0, 0, 0], ["Cu", "1d", "1/3", "2/3", 0.5], ["Zn", "1f", "2/3", "1/3", 0.5]], "relaxed_in": "r²SCAN", "before_relaxation": {"source": "a calculated one from the Alexandria database", "space_group": "P-6m2", "cell": {"a": 4.34, "c": 2.947}, "sites": [["Hf", "1a", 0, 0, 0], ["Cu", "1d", "1/3", "2/3", 0.5], ["Zn", "1f", "2/3", "1/3", 0.5]]}}, "values": {"formation_energy_eV_per_atom": -0.192, "energy_above_hull_meV_per_atom": 64, "cohesive_energy_eV_per_atom": 4.1, "band_gap_eV": 0.0, "states_at_fermi_level_per_eV_per_atom": 0.73, "unenhanced_sommerfeld_coefficient_mJ_per_K2_per_mol_of_atoms": 1.71, "density_g_per_cm3": 10.84, "volume_Å3_per_atom": 15.7, "magnetic_order": "none", "formation_energy_with_spin_orbit_eV_per_atom": -0.191, "band_gap_with_spin_orbit_eV": 0.0, "states_at_fermi_level_with_spin_orbit_per_eV_per_atom": 0.73, "dimensions_of_bonding": 3, "is_polar": false, "nearest_neighbours_Å": {"Cu–Zn": 2.46, "Hf–Zn": 2.88}, "neighbours": {"Hf": "6 Zn at 2.88 Å, 6 Cu at 2.88 Å and 2 Hf at 3.00 Å", "Cu": "3 Zn at 2.46 Å, 6 Hf at 2.88 Å and 2 Cu at 3.00 Å", "Zn": "3 Cu at 2.46 Å, 6 Hf at 2.88 Å and 2 Zn at 3.00 Å"}, "lowest_mixture_of_other_formulas": [{"formula": "HfZn2", "space_group": "Fd-3m", "share_of_atoms": 0.389, "formation_energy_eV_per_atom": -0.288, "structure_is_from": "the Materials Project"}, {"formula": "Hf7Cu10", "space_group": "Cmce", "share_of_atoms": 0.315, "formation_energy_eV_per_atom": -0.19, "structure_is_from": "the Materials Project"}, {"formula": "HfCu2Zn", "space_group": "Fm-3m", "share_of_atoms": 0.296, "formation_energy_eV_per_atom": -0.215, "structure_is_from": "the Materials Project"}], "energy_above_that_mixture_meV_per_atom": 44}, "notes_on_the_results": {"notes": ["The crystal lies 64 meV per atom above another structure of this formula, one from Alexandria in space group P-62m. That structure has a formation energy of −0.256 eV per atom and 15.6 Å³ per atom, and is listed with 9 atoms in its primitive cell. On its own mesh of k-points, that structure's gap is zero in r²SCAN.", "No lower state came from starting with parallel or opposed spins."]}, "run_times": {"relaxation_and_ground_state": ["The learned potential PET-MAD, first guess at the structure, which DFT may not use (3 atoms): 8 s on 4 vCPUs (Intel Xeon).", "r²SCAN single point, 9 runs: from 8 s (3 atoms, 216 k-points, spin-polarised) to 44 s (6 atoms, 600 k-points, spin-polarised, light settings) on 4 vCPUs (Intel Xeon), summing to 2.6 min.", "r²SCAN relaxation (3 atoms, 1,053 k-points, 7 steps): 13 s on 4 vCPUs (Intel Xeon).", "r²SCAN relaxation (3 atoms, 5,632 k-points, 5 steps): 14 s on 16 vCPUs (Intel Xeon).", "r²SCAN single point with band energies (3 atoms, 1,053 k-points, bands at 368 k-points): 16 s on 4 vCPUs (Intel Xeon).", "r²SCAN single point with density of states (3 atoms, 3,724 k-points): 18 s on 4 vCPUs (Intel Xeon).", "r²SCAN+SOC single point with density of states (3 atoms, 3,724 k-points): 19 s on 16 vCPUs (Intel Xeon).", "Together these used 23 vCPU-minutes."]}}